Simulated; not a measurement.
{"material": "amorphous Ge₃₂As₂₀Se₂₈Te₂₀", "nominal_atomic_percent": {"As": 20.0, "Ge": 32.0, "Se": 28.0, "Te": 20.0}, "how_its_cells_were_made": "A learned potential (a NEP) cooled 6 melts of about 100 atoms (starting temperature 1200 K) at 0.7 K/ps, under 0.3 GPa, and another, PET-MAD, annealed them. VASP, in r²SCAN+rVV10 without spin, then relaxed each glass's atoms and volume at 0 K. The melts were cooled under a load, which was chosen to bring six trial glasses near their measured densities. So fast a quench leaves more disorder than a real glass has, and the composition may really crystallise or unmix.", "cell": "Number 2 of 6. One cell's values scatter about the glass's.", "atoms_in_the_cell": {"As": 20, "Ge": 32, "Se": 28, "Te": 20}, "structure": {"method": "A learned potential's quench, last relaxed in r²SCAN+rVV10 by our DFT code.", "cubic_cell_side_angstrom": 14.474, "positions_angstrom": {"As": [[14.17, 5.97, 14.36], [4.49, 7.41, 10.15], [2.76, 13.42, 8.53], [4.08, 13.75, 11.94], [13.81, 8.23, 0.7], [6.86, 2.96, 1.68], [1.23, 8.24, 11.55], [13.92, 11.57, 2.97], [9.36, 2.51, 1.89], [11.5, 10.65, 6.32], [4.51, 5.9, 1.49], [1.48, 6.11, 12.75], [2.09, 4.06, 9.91], [13.87, 6.99, 10.52], [2.78, 0.68, 10.33], [5.05, 6.6, 5.5], [5.24, 13.5, 8.19], [8.26, 10.6, 7.58], [6.53, 5.05, 0.32], [8.0, 9.67, 5.32]], "Ge": [[6.02, 11.21, 8.41], [12.99, 8.71, 9.0], [8.88, 1.2, 5.51], [12.5, 3.54, 9.85], [5.9, 14.42, 10.39], [0.69, 5.71, 8.8], [4.45, 0.72, 13.94], [8.97, 1.89, 10.2], [13.53, 10.18, 4.96], [5.53, 9.08, 5.41], [11.35, 8.3, 0.64], [13.19, 13.06, 14.17], [6.79, 8.36, 10.19], [4.08, 6.49, 7.84], [12.07, 13.19, 3.26], [10.33, 12.32, 4.86], [14.16, 9.45, 13.09], [7.27, 2.76, 8.68], [2.02, 4.12, 5.08], [0.02, 10.73, 8.29], [12.42, 6.03, 12.53], [9.9, 4.16, 3.69], [1.8, 14.43, 1.91], [7.54, 5.25, 11.08], [8.11, 6.38, 1.63], [3.63, 6.73, 13.79], [0.25, 2.42, 9.48], [12.84, 2.01, 1.67], [11.18, 7.42, 4.41], [12.03, 10.38, 12.13], [5.15, 8.35, 1.6], [2.42, 2.31, 2.08]], "Se": [[9.6, 13.74, 6.69], [11.08, 9.55, 10.11], [8.24, 14.17, 10.85], [9.06, 3.62, 11.92], [1.09, 10.48, 6.19], [5.53, 2.28, 10.22], [11.87, 5.37, 3.21], [7.5, 8.67, 1.74], [8.24, 7.39, 11.82], [13.63, 7.85, 4.66], [11.21, 13.1, 1.03], [7.41, 5.12, 8.69], [10.31, 9.88, 13.67], [3.81, 13.5, 1.04], [3.15, 2.69, 14.26], [8.71, 0.59, 3.22], [0.03, 0.56, 0.23], [10.65, 9.16, 2.69], [7.95, 8.26, 8.09], [12.66, 3.63, 12.24], [0.46, 0.47, 10.85], [6.29, 10.62, 10.71], [4.35, 9.9, 7.35], [8.1, 5.7, 3.93], [12.79, 0.87, 3.85], [1.88, 7.49, 7.84], [11.01, 5.5, 9.54], [8.22, 11.64, 3.93]], "Te": [[3.5, 3.89, 7.69], [12.08, 12.97, 11.83], [0.86, 11.55, 14.03], [10.18, 6.01, 0.03], [0.36, 3.75, 2.55], [12.63, 12.51, 7.8], [11.68, 6.88, 7.52], [4.15, 2.79, 3.9], [2.71, 6.72, 4.43], [4.91, 5.33, 11.71], [10.45, 3.16, 6.01], [0.22, 1.81, 6.99], [6.53, 1.99, 6.34], [4.09, 9.27, 13.83], [1.36, 12.98, 4.05], [4.22, 10.05, 3.35], [13.68, 4.46, 6.89], [11.27, 1.34, 9.2], [1.97, 11.33, 9.92], [6.96, 1.29, 14.13]]}}, "density": {"method": "The volume that VASP's r²SCAN+rVV10 gave after the learned potential's quench.", "known_error": "It was about 4% under the measured density in 32 chalcogenide glasses and films.", "g_per_cm3": 4.7}, "thermal_conductivity": {"method": "Calculated by the harmonic theory of Allen and Feldman, in r²SCAN+rVV10 without spin, by our plane-wave PAW DFT code. That relaxed the cell's atoms again at its volume, to 0.003 eV/Å, and found its force constants by perturbation theory, at 300 eV and Γ. They were interpolated to 4×4×4 wavevectors, with the long-ranged forces of the Born charges. A mode's diffusivity sums its couplings to the others by the heat flux, and we gave that sum's delta function a Gaussian's standard deviation of 0.4 meV, which is four spacings of the lower half of the modes. The modes have Bose–Einstein statistics, and the structure is frozen at every temperature. Anharmonicity, the long free paths of sound waves, any electrons' heat and a film's interfaces are left out.", "known_error": "It usually reads low, and it failed its check on changes. For about 35 chalcogenide glasses and films at room temperature, it gave a median of about 0.75 of the measured value, and 0.6 to 1.15 for eight in ten. Most bulk selenides read about 0.7, as did Ge₂Sb₂Te₅, the best-measured film, while one laboratory's films and two Te-rich glasses mostly read high. It followed the changes among bulk Ge–Ga–Se glasses, but among like tellurides it did worse than assuming none. Other temperatures are unchecked, and many such glasses soften or crystallise below 600 K.", "at_300_k_w_per_m_k": 0.138, "along_x_y_and_z_at_300_k_w_per_m_k": [0.139, 0.138, 0.138], "by_temperature_w_per_m_k": {"100 K": 0.125, "150 K": 0.132, "200 K": 0.136, "250 K": 0.137, "300 K": 0.138, "400 K": 0.139, "500 K": 0.14, "600 K": 0.14}}, "dielectric_response": {"method": "Perturbation theory in r²SCAN+rVV10 by our DFT code, on one shifted k-point, with the ions' part from the harmonic modes at Γ. One soft mode can dominate that part in a cell.", "known_error": "These weren't checked against measurements, and defect levels in a quenched cell's gap can inflate them. In 99 chalcogenide cells the electronic constant was a median 6% above that of a method in VASP, and the static one 9%. In this cell, the program warned that the k-points may be too few for this response.", "electronic_dielectric_constant": 10.8, "static_dielectric_constant": 14.3, "mean_born_charges_e": {"As": -0.15, "Ge": 1.98, "Se": -1.59, "Te": -0.8}}, "run_times": ["r²SCAN+rVV10 relaxation, perturbation theory with a field and Allen–Feldman sums in our DFT code (100 atoms): 1,015 s on 16 vCPUs (AMD EPYC)."]}